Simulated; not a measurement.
{"formula": "Ag2ZnSnTe4", "space_group": "I-42m", "property": "relaxed structure and formation energy", "method": {"name": "r²SCAN+rVV10", "program": "dft", "known_error": "On compounds with a large volume per atom in our tests, it missed measured formation enthalpies by 0.06 eV per atom and volumes by 1.7% on average. Its competing phases and elements may have used any of our builds. Put on one zero, their energies agreed within 0.13 meV per atom in nine of ten, but about one magnetic run in fifty ended in another state."}, "notes": ["The values with spin–orbit coupling rest on a further run, with no atom moved. All the others leave it out.", "The hull is built from a list of measured and predicted phases of these elements, in the same method. Most of those were relaxed by a learned potential and then loosely by DFT, which in a few left the potential's cell as it was.", "In our tests the cohesive energies of 22 transition metals missed by 0.4 eV per atom on average, and a compound carries its elements' errors in proportion.", "The formation energy is relative to fcc Ag, hcp Zn, grey Sn and trigonal Te.", "Our list of phases has no other structure of this formula, so none was compared.", "r²SCAN+rVV10 puts Cu's and Ag's filled d levels too high, so such a compound's gap is typically 0.6 to 1.1 eV too narrow, and can close."], "caution": "Some of these results are doubtful; see the notes after them.", "structure": {"cell": {"a": 6.231, "c": 13.017}, "sites": [["Ag", "4d", 0, 0.5, 0.25], ["Zn", "2a", 0, 0, 0], ["Sn", "2b", 0, 0, 0.5], ["Te", "8i", 0.2593, 0.2593, 0.3765]], "relaxed_in": "r²SCAN+rVV10", "before_relaxation": {"source": "a guess, made by putting other elements into a structure that a learned potential had relaxed, and scaling its cell", "space_group": "I-42m", "cell": {"a": 6.451, "c": 12.9}, "sites": [["Ag", "4d", 0, 0.5, 0.25], ["Zn", "2a", 0, 0, 0], ["Sn", "2b", 0, 0, 0.5], ["Te", "8i", 0.2457, 0.2457, 0.3704]]}}, "values": {"formation_energy_eV_per_atom": -0.215, "energy_above_hull_meV_per_atom": 37, "cohesive_energy_eV_per_atom": 2.9, "band_gap_eV": 0.0, "states_at_fermi_level_per_eV_per_atom": 0.011, "unenhanced_sommerfeld_coefficient_mJ_per_K2_per_mol_of_atoms": 0.03, "density_g_per_cm3": 5.98, "volume_Å3_per_atom": 31.58, "magnetic_order": "none", "formation_energy_with_spin_orbit_eV_per_atom": -0.21, "band_gap_with_spin_orbit_eV": 0.0, "states_at_fermi_level_with_spin_orbit_per_eV_per_atom": 0.013, "dimensions_of_bonding": 3, "is_polar": false, "nearest_neighbours_Å": {"Zn–Te": 2.66, "Ag–Te": 2.75, "Sn–Te": 2.79}, "neighbours": {"Ag": "4 Te at 2.75 Å [AgTe₄ tetrahedron]", "Zn": "4 Te at 2.66 Å [ZnTe₄ tetrahedron]", "Sn": "4 Te at 2.79 Å [SnTe₄ tetrahedron]", "Te": "1 Zn at 2.66 Å, 2 Ag at 2.75 Å and 1 Sn at 2.79 Å"}, "lowest_mixture_of_other_formulas": [{"formula": "AgSnTe2", "space_group": "R-3m", "share_of_atoms": 0.5, "formation_energy_eV_per_atom": -0.208, "structure_is_by_analogy": true}, {"formula": "ZnTe", "space_group": "F-43m", "share_of_atoms": 0.25, "formation_energy_eV_per_atom": -0.534, "structure_is_from": "the Materials Project"}, {"formula": "Ag2Te", "space_group": "P2_1/c", "share_of_atoms": 0.188, "formation_energy_eV_per_atom": -0.081, "structure_is_from": "the Materials Project"}, {"formula": "Te", "share_of_atoms": 0.062}], "energy_above_that_mixture_meV_per_atom": 37}, "notes_on_the_results": {"notes": ["DFT reaches this structure both by itself and after a learned potential has taken the relaxation's first steps. No distortion of lower symmetry was looked for, except any that an order of spins or orbitals brings, so the crystal may be unstable against one.", "The states at the Fermi level are averaged over about 0.1 eV. The mesh of k-points doesn't resolve so few, so they and the Sommerfeld coefficient are only rough.", "Through its 4 Te, Ag shares corners with 4 Ag (Ag–Te–Ag 106°), 4 Zn and 4 Sn. Through its 4 Te, Zn shares corners with 8 Ag and 4 Sn. Through its 4 Te, Sn shares corners with 8 Ag and 4 Zn.", "No lower state came from starting with parallel spins.", "Any gap is under 0.05 eV, as the valence and conduction bands touch or nearly do. They are at most 0.01 eV apart.", "With spin–orbit coupling it has no gap, as the valence and conduction bands overlap by at least 0.06 eV. Without it there is none, as they touch."]}, "run_times": {"relaxation_and_ground_state": ["The learned potential PET-MAD, first guess at the structure, which DFT may not use (8 atoms): 14 s on 4 vCPUs (AMD EPYC).", "r²SCAN+rVV10 single point, 6 runs (8 atoms): from 11 s (147 k-points, light settings) to 27 s (392 k-points) on 4 vCPUs (AMD EPYC), summing to 95 s.", "r²SCAN+rVV10 relaxation (8 atoms, 147 k-points, 5 steps): 19 s on 16 vCPUs (Intel Xeon).", "r²SCAN+rVV10 relaxation (8 atoms, 75 k-points, 5 steps): 16 s on 4 vCPUs (AMD EPYC).", "r²SCAN+rVV10 single point with band energies, 2 runs (8 atoms, 200 k-points): 15 s (bands at 99 k-points) and 25 s (bands at 278 k-points) on 16 vCPUs (AMD EPYC).", "r²SCAN+rVV10 single point with band energies (8 atoms, 200 k-points, bands at 3 k-points): 15 s on 4 vCPUs (AMD EPYC).", "r²SCAN+rVV10 single point with density of states (8 atoms, 75 k-points, 600-point k-mesh for the density of states): 39 s on 4 vCPUs (AMD EPYC).", "r²SCAN+rVV10+SOC single point with density of states (8 atoms, 75 k-points, 600-point k-mesh for the density of states): 65 s on 16 vCPUs (AMD EPYC).", "r²SCAN+rVV10+SOC single point with band energies, 2 runs (8 atoms, 75 k-points): 13 s (bands at 9 k-points) and 18 s (with a search for the band edges over many further k-points) on 16 vCPUs (AMD EPYC).", "Together these used 53 vCPU-minutes."]}}